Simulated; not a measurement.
{"formula": "BaCaSn2O6", "space_group": "Pmn2_1", "property": "piezoelectric response", "method": {"name": "r²SCAN, from the Berry phases and stresses of strained cells, the Born charges and the vibrations at Γ, at 0 K", "program": "dft", "known_error": "In our tests of r²SCAN on three crystals like wurtzite, d₃₃ was 2 to 20% from the measured one, and a soft crystal's coefficients, or those whose electrons' and atoms' parts largely cancel, can be much further off."}, "notes": ["The coefficients are the independent ones of one domain, in Voigt's notation, with x along a and y in the plane of a and b. e is for a held strain, and d for a free crystal. Both change sign in the inverted crystal.", "The values leave out spin–orbit coupling.", "The remaining notes are on the crystal's structure and ground state.", "The gap of an oxide of Zn, Cd, In or tetravalent Sn in r²SCAN is often half the real one."], "structure": {"cell": {"a": 8.077, "b": 5.786, "c": 5.717}, "sites": [["Ba", "2a", 0, 0.2429, 0], ["Ca", "2a", 0, 0.702, 0.4816], ["Sn", "4b", 0.2489, 0.7552, 0.998], ["O", "2a", 0, 0.2803, 0.5459], ["O", "2a", 0, 0.7591, 0.9039], ["O", "4b", 0.2039, 0.9614, 0.2895], ["O", "4b", 0.2177, 0.4923, 0.2402]], "relaxed_in": "r²SCAN", "starting_structure": "a calculated one from the Open Quantum Materials Database"}, "values": {"largest_longitudinal_e_C_per_m2": 0.5, "largest_longitudinal_d_pC_per_N": 2.3, "largest_shear_d_pC_per_N": 3.1, "size_of_hydrostatic_d_pC_per_N": 1.1, "largest_longitudinal_g_mV_m_per_N": 16.0, "largest_thickness_coupling_k2_percent": 0.6, "largest_shear_thickness_coupling_k2_percent": 0.5, "largest_clamped_film_e31f_C_per_m2": 0.28, "largest_harvesting_figure_GPa": 0.56, "e_C_per_m2": {"e15": -0.27, "e24": -0.24, "e31": 0.09, "e32": -0.12, "e33": -0.5}, "d_pC_per_N": {"d15": -3.1, "d24": -3.1, "d31": 1.2, "d32": -0.1, "d33": -2.3}, "elastic_constants_GPa": {"C11": 273, "C12": 95.7, "C13": 103, "C22": 279, "C23": 96.6, "C33": 270, "C44": 76.4, "C55": 86.7, "C66": 89.8}}, "ground_state": {"method": "r²SCAN", "program": "dft", "energy_above_hull_meV_per_atom": 46, "magnetic_order": "none"}, "notes_on_the_results": {"notes": ["The longitudinal e is largest in size along c, at −0.50 C/m². Of that, −0.11 comes from the electrons with the atoms held, and −0.39 from the atoms' shifts, to which the vibration at 94 cm⁻¹ (57% O, 25% Ba and 18% Ca, by kinetic energy) gives −0.43.", "A plate's most nearly longitudinal thickness vibration has a coupling k² of up to 0.6%, with the plate's normal along c. Along it, the static permittivity with the cell held is 16.1, and the stiffness against stretching is 270 GPa. A shear thickness vibration's k² is up to 0.5%, with the normal along a. Its motion is along (x, y, z) = (0.00, 0.00, 1.00), with an e of 0.27 C/m² in size and a stiffness at zero field of 86.7 GPa. The static permittivity along that normal is 17.5.", "In a film that its substrate holds in the plane, the transverse coefficient e₃₁,f, which is the charge on its faces for a stretch in the plane, is up to 0.28 C/m² in size, with the film's normal along c. With that normal, e₃₁,f is +0.28 C/m² for a stretch along (x, y, z) = (1.00, 0.00, 0.00), against +0.06 for one across that. Of the +0.28, +0.08 comes from the electrons with the atoms held, and +0.20 from the atoms' shifts, to which the vibration at 94 cm⁻¹ (57% O, 25% Ba and 18% Ca, by kinetic energy) gives +0.35. The harvesting figure e₃₁,f²/ε is up to 0.56 GPa, with the normal along c, where the film's relative permittivity is 16.2.", "In size, the largest longitudinal d is 2.3 pC/N, along c. The largest voltage coefficient g of a plate with electrodes on its faces, which is d over the free crystal's permittivity, both along its normal, is 16.0 mV m/N, along c. The largest shear coefficient of any cut is 3.1 pC/N in size, with the field along a, and the shear in a plane that contains the field. The hydrostatic coefficient, which is the polarisation that an equal pressure on all sides gives, is 1.1 pC/N in size. For a field along the polar axis, in whichever sense gives the larger result, the least of the three principal strain coefficients is −1.2 pC/N."]}, "run_times": {"this_property": ["r²SCAN DFPT Γ-point phonons, permittivity and Born charges with their ground state (20 atoms, 72 k-points, further k-points of its own for the field's response): 2.1 min on 16 vCPUs (Intel Xeon).", "r²SCAN single point with Berry-phase polarisation, 7 runs (20 atoms, 75 k-points): 35 to 46 s each on 4 vCPUs (Intel Xeon), summing to 5.0 min.", "Together these used 54 vCPU-minutes."]}}